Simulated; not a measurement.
{"material": "amorphous SiO₂/largely crystalline HfO₂ with an oxide layer of 75% Tb and 25% Mg", "family": "dipole layers between amorphous silica and largely crystalline hafnia", "design": {"dopant": "Tb", "codopant": "Mg", "share": 25}, "added_cations_1e14_per_cm2": {"Mg": 1.81, "Tb": 5.44}, "method": "Learned potentials made this structure. NEP89 quenched the two films, and PET-MAD relaxed them, and then, with every mass set to 25 u, melted the middle of the stack at 5000 K, held it at 3200 K for 4.5 ps, cooled it to 1400 K in 9 ps and then to 100 K, and relaxed it. r²SCAN in our DFT code at 500 eV (PAW, Γ point, dipole correction) then relaxed it for up to 12 steps, towards 0.12 eV/Å. Atoms tagged 0 stayed where the potentials put them, and those tagged 2 moved as one body. The undoped stacks' and crystalline oxides' values were calculated beforehand in our DFT code, with the same PAW files. A threshold shift is the vacuum step of a blank, which is the same stack with a layer of HfO₂, less this stack's. The learned potential is poor for open 4f shells, so it melted Y in place of Tb, and only the DFT relaxation tells the two apart. There Tb is trivalent, with its 4f electrons held in the core, so their levels are left out of the gap.", "check_against_measurements": "This method missed its check: for six elements, differences between mean shifts were 0.32 V off, where 0.25 was allowed and predicting no change gives 0.44. That supports a large change's direction, and not its size. The other quantities are unchecked. No measured shift was compared for Tb.", "limits": "There is no silicon channel, gate metal or fixed charge, and the layer was put at the interface by hand. The potentials have no explicit long-range electrostatics. PET-MAD's energies favour large dipoles more than r²SCAN's do, so it probably exaggerates differences between layers. The slab's free faces can set its gap. The melt's height is fixed by an assumed volume for each oxide, which the added thickness mostly repeats.", "note": "This is one small glass. Its step scatters from glass to glass by 0.6 to 1.2 V, depending on the layer, so only the mean of many is a prediction. A state's shares are as our DFT code divides it among the atoms, and another division would give other shares.", "caution": "Some of these results are doubtful; see the notes after them.", "zero_of_the_shifts": "The blank only adds HfO₂ to HfO₂, which should shift nothing, yet its vacuum step lies 0.26 ± 0.05 V from that of the stack with no layer, for an unknown cause. So the zero of these shifts is unsure by about that much, and those from the blank were mostly more negative than the measured ones.", "threshold_shift_of_all_cells_V": {"mean": -0.389, "standard_error": 0.071, "cells": 128, "mean_from_the_stack_with_no_layer": -0.124}, "r2SCAN": {"vacuum_step_hafnia_less_silica_eV": -3.039, "slab_gap_eV": 2.749, "highest_filled_state_shares": {"O": 0.95, "Si": 0.03, "Hf": 0.0, "Mg": 0.02, "Tb": 0.0}, "lowest_empty_state_shares": {"O": 0.4, "Si": 0.0, "Hf": 0.6, "Mg": 0.0, "Tb": 0.0}, "threshold_shift_V": 1.468, "largest_force_left_eV_per_angstrom": 0.097, "dopants": {"Mg": {"effective_coordination_number": 3.74, "oxygen_bond_angstrom": 1.946, "share_of_its_oxygens_on_Si": 0.88, "share_of_its_oxygens_on_Hf": 0.12}, "Tb": {"effective_coordination_number": 4.77, "oxygen_bond_angstrom": 2.223, "share_of_its_oxygens_on_Si": 0.45, "share_of_its_oxygens_on_Hf": 0.55}}, "Si_O_Si_bridges": 41, "oxygens_on_one_Si": 14, "O_O_bonds": 0}, "structure_from_the_learned_potentials": {"cell_angstrom": [10.5, 10.5, 29.0], "elements": "O Si Si O O Si Si O O Si O O O O O O Si Si O O O O O Si O O O O O Si O O Si Si Si O O O O O Si O Si O O Si O Si O O O O O O Si Si Si O Si O Si O O O O O Si Si Si O O O O O O O Hf O O Hf Hf O Hf O Hf O O Hf O O O Hf O O Hf O Hf O O Hf O O O O Hf O O O Hf Hf O O O Hf O Hf O Hf O O O Hf O Hf O Hf O O O Hf O O Hf O O Hf O Hf O O O Hf O O Mg O O O O Mg O O Tb O Tb Tb O O Tb O Tb O Tb", "tags": "0111011010010010000011001111000001011000110100110100011000110100110110001221211212112121121222211112112222122112222121112112211212111221221121221111111111111111111", "positions_angstrom": [[3.617, 1.126, 7.376], [0.087, 2.933, 11.059], [7.151, 0.819, 11.428], [7.815, 0.977, 9.991], [2.63, 7.328, 5.55], [7.128, 5.924, 11.65], [7.001, 7.318, 16.518], [6.095, 4.151, 5.787], [7.625, 7.049, 12.646], [1.507, 3.139, 6.172], [9.418, 0.23, 6.003], [1.904, 8.254, 9.972], [2.141, 4.634, 5.933], [0.182, 6.115, 5.995], [6.052, 3.083, 10.223], [10.441, 2.784, 5.84], [6.279, 2.517, 5.977], [1.749, 6.162, 6.326], [7.219, 9.412, 6.855], [8.988, 1.961, 7.926], [3.383, 10.31, 12.534], [6.805, 2.118, 12.423], [2.459, 2.173, 5.276], [8.832, 9.543, 6.956], [6.418, 4.669, 12.442], [4.537, 8.402, 11.122], [10.38, 6.914, 10.969], [2.299, 6.399, 11.825], [9.32, 8.074, 6.56], [2.61, 7.685, 8.645], [4.846, 8.746, 6.316], [6.202, 2.205, 7.576], [6.778, 5.261, 6.777], [2.281, 9.383, 13.509], [9.443, 6.507, 6.931], [10.385, 1.579, 10.098], [5.662, 0.198, 11.233], [1.699, 2.822, 7.767], [9.465, 6.393, 8.563], [7.808, 2.2, 5.525], [1.33, 7.564, 11.328], [5.927, 6.331, 10.638], [3.26, 8.761, 6.093], [0.049, 4.328, 10.144], [5.09, 1.649, 5.26], [9.194, 1.832, 6.302], [2.916, 1.553, 9.789], [4.859, 9.612, 12.131], [9.324, 9.931, 8.455], [8.292, 5.377, 10.694], [3.969, 6.852, 8.959], [2.619, 8.9, 7.571], [6.53, 4.688, 8.277], [9.222, 10.469, 14.914], [5.847, 3.3, 11.81], [3.077, 2.262, 8.403], [6.088, 8.315, 7.222], [6.265, 6.781, 6.732], [9.717, 5.735, 10.046], [1.534, 2.958, 11.886], [3.602, 1.123, 5.745], [4.306, 3.096, 12.232], [8.343, 5.433, 6.432], [1.749, 6.509, 7.933], [8.188, 0.089, 12.398], [1.166, 8.754, 12.473], [5.746, 3.326, 8.654], [9.209, 0.947, 9.157], [5.123, 7.487, 9.915], [5.972, 8.356, 8.855], [3.092, 10.142, 5.243], [4.138, 3.494, 8.503], [5.645, 0.922, 18.599], [0.182, 7.835, 21.734], [0.23, 9.586, 23.689], [10.162, 4.164, 17.642], [1.596, 9.584, 22.214], [2.814, 4.858, 14.864], [7.799, 0.626, 17.37], [6.845, 2.578, 22.232], [10.047, 7.751, 19.575], [5.434, 0.832, 21.744], [8.37, 4.122, 16.506], [4.162, 2.842, 19.953], [9.437, 4.329, 23.324], [9.315, 9.931, 19.412], [8.289, 9.582, 23.754], [9.661, 4.092, 19.532], [9.466, 2.884, 12.187], [7.956, 4.328, 21.946], [6.38, 5.969, 20.137], [6.845, 6.079, 22.232], [3.032, 9.582, 23.748], [8.291, 6.082, 23.754], [1.596, 2.584, 22.211], [2.652, 0.926, 18.786], [5.74, 7.812, 19.586], [1.696, 10.466, 14.578], [7.719, 4.021, 18.47], [6.848, 9.58, 22.228], [1.338, 9.48, 20.071], [0.399, 0.458, 17.38], [5.475, 2.578, 23.704], [5.43, 4.327, 21.746], [1.595, 6.084, 22.214], [2.711, 7.835, 21.93], [9.215, 6.005, 19.836], [7.96, 7.83, 21.94], [9.435, 7.831, 23.324], [5.906, 4.087, 19.498], [4.205, 6.885, 18.595], [5.431, 7.823, 21.745], [8.29, 2.578, 23.757], [9.437, 0.831, 23.323], [5.476, 6.076, 23.705], [2.362, 0.217, 16.455], [0.18, 4.333, 21.732], [4.308, 0.719, 19.947], [3.153, 8.281, 14.233], [7.792, 8.526, 15.78], [0.232, 2.584, 23.69], [2.778, 3.104, 18.549], [6.821, 2.478, 20.23], [4.178, 4.332, 23.326], [5.475, 9.58, 23.695], [2.619, 8.127, 18.998], [1.342, 6.768, 19.73], [2.714, 0.832, 21.928], [4.938, 3.839, 17.661], [4.178, 7.831, 23.326], [2.323, 4.823, 17.674], [2.488, 2.307, 16.656], [0.461, 0.76, 19.41], [2.71, 4.336, 21.93], [0.231, 6.082, 23.69], [7.688, 0.74, 19.371], [0.184, 0.838, 21.732], [4.18, 0.831, 23.324], [4.359, 0.168, 15.95], [1.206, 2.821, 19.849], [7.962, 0.83, 21.937], [9.236, 9.824, 16.79], [3.033, 2.583, 23.741], [3.033, 6.085, 23.745], [4.729, 8.882, 15.104], [4.126, 9.206, 19.829], [6.753, 9.577, 20.174], [9.742, 3.553, 15.109], [7.691, 5.904, 16.153], [3.024, 1.643, 11.595], [5.463, 7.275, 15.962], [7.205, 2.81, 15.523], [4.02, 5.659, 16.598], [5.755, 9.293, 13.447], [8.701, 1.952, 13.903], [1.186, 3.919, 15.974], [10.032, 8.131, 17.646], [9.306, 2.024, 19.57], [5.743, 1.675, 16.616], [2.471, 8.872, 17.222], [8.011, 8.871, 13.622], [7.002, 7.741, 18.074], [2.773, 4.615, 12.703]]}, "structure_after_r2SCAN": {"cell_angstrom": [10.5, 10.5, 29.0], "elements": "O Si Si O O Si Si O O Si O O O O O O Si Si O O O O O Si O O O O O Si O O Si Si Si O O O O O Si O Si O O Si O Si O O O O O O Si Si Si O Si O Si O O O O O Si Si Si O O O O O O O Hf O O Hf Hf O Hf O Hf O O Hf O O O Hf O O Hf O Hf O O Hf O O O O Hf O O O Hf Hf O O O Hf O Hf O Hf O O O Hf O Hf O Hf O O O Hf O O Hf O O Hf O Hf O O O Hf O O Mg O O O O Mg O O Tb O Tb Tb O O Tb O Tb O Tb", "tags": "0111011010010010000011001111000001011000110100110100011000110100110110001221211212112121121222211112112222122112222121112112211212111221221121221111111111111111111", "positions_angstrom": [[3.617, 1.126, 7.376], [0.068, 2.854, 11.058], [7.127, 0.674, 11.384], [7.795, 0.918, 9.969], [2.63, 7.328, 5.55], [7.099, 5.758, 11.585], [6.725, 6.921, 16.467], [6.095, 4.151, 5.787], [7.607, 6.823, 12.632], [1.507, 3.139, 6.172], [9.418, 0.23, 6.003], [1.865, 8.218, 9.962], [2.141, 4.634, 5.933], [0.182, 6.115, 5.995], [6.046, 3.007, 10.208], [10.441, 2.784, 5.84], [6.279, 2.517, 5.977], [1.749, 6.162, 6.326], [7.219, 9.412, 6.855], [8.988, 1.961, 7.926], [3.31, 10.179, 12.51], [6.819, 1.977, 12.386], [2.459, 2.173, 5.276], [8.832, 9.543, 6.956], [6.347, 4.54, 12.397], [4.54, 8.28, 11.145], [10.32, 6.806, 10.95], [2.251, 6.312, 11.758], [9.32, 8.074, 6.56], [2.61, 7.685, 8.645], [4.846, 8.746, 6.316], [6.202, 2.205, 7.576], [6.778, 5.261, 6.777], [2.156, 9.242, 13.417], [9.443, 6.507, 6.931], [10.379, 1.513, 10.095], [5.622, 0.08, 11.244], [1.699, 2.822, 7.767], [9.465, 6.393, 8.563], [7.808, 2.2, 5.525], [1.265, 7.463, 11.266], [5.938, 6.251, 10.574], [3.26, 8.761, 6.093], [0.033, 4.24, 10.139], [5.09, 1.649, 5.26], [9.194, 1.832, 6.302], [2.918, 1.549, 9.785], [4.803, 9.504, 12.139], [9.324, 9.931, 8.455], [8.264, 5.214, 10.634], [3.969, 6.852, 8.959], [2.619, 8.9, 7.571], [6.53, 4.688, 8.277], [9.056, 10.107, 14.958], [5.827, 3.142, 11.792], [3.077, 2.262, 8.403], [6.088, 8.315, 7.222], [6.265, 6.781, 6.732], [9.684, 5.638, 10.006], [1.519, 2.877, 11.882], [3.602, 1.123, 5.745], [4.306, 2.896, 12.258], [8.343, 5.433, 6.432], [1.749, 6.509, 7.933], [8.132, -0.115, 12.344], [1.044, 8.653, 12.388], [5.746, 3.326, 8.654], [9.198, 0.927, 9.141], [5.144, 7.441, 9.894], [5.972, 8.356, 8.855], [3.092, 10.142, 5.243], [4.138, 3.494, 8.503], [5.338, 0.383, 18.523], [-0.218, 7.288, 21.667], [-0.169, 9.04, 23.622], [9.954, 3.68, 17.651], [1.196, 9.038, 22.147], [2.695, 4.6, 14.806], [7.51, 0.116, 17.33], [6.445, 2.031, 22.165], [9.721, 7.207, 19.488], [5.034, 0.286, 21.677], [8.164, 3.718, 16.482], [3.843, 2.352, 19.808], [9.037, 3.782, 23.257], [8.99, 9.386, 19.3], [7.889, 9.036, 23.687], [9.33, 3.551, 19.498], [9.472, 2.741, 12.212], [7.557, 3.781, 21.878], [6.011, 5.446, 20.053], [6.445, 5.532, 22.165], [2.632, 9.036, 23.681], [7.891, 5.535, 23.687], [1.196, 2.037, 22.144], [2.321, 0.464, 18.711], [5.394, 7.305, 19.51], [1.5, 10.294, 14.475], [7.46, 3.479, 18.44], [6.448, 9.033, 22.16], [1.0, 8.951, 20.001], [0.108, -0.005, 17.352], [5.075, 2.031, 23.637], [5.03, 3.781, 21.679], [1.195, 5.538, 22.146], [2.311, 7.288, 21.863], [8.878, 5.473, 19.773], [7.56, 7.283, 21.873], [9.035, 7.284, 23.257], [5.615, 3.553, 19.407], [3.898, 6.443, 18.461], [5.031, 7.277, 21.678], [7.89, 2.031, 23.69], [9.037, 0.285, 23.256], [5.076, 5.53, 23.638], [2.081, -0.155, 16.384], [-0.22, 3.787, 21.665], [3.978, 0.211, 19.838], [2.979, 8.107, 14.133], [7.626, 8.046, 15.732], [-0.168, 2.037, 23.622], [2.377, 2.656, 18.508], [6.467, 1.93, 20.166], [3.778, 3.785, 23.259], [5.075, 9.034, 23.628], [2.275, 7.632, 18.855], [1.021, 6.256, 19.656], [2.314, 0.286, 21.861], [4.792, 3.313, 17.532], [3.779, 7.284, 23.259], [2.177, 4.424, 17.638], [2.076, 1.936, 16.61], [0.14, 0.235, 19.351], [2.31, 3.79, 21.863], [-0.169, 5.535, 23.623], [7.361, 0.196, 19.319], [-0.215, 0.291, 21.665], [3.78, 0.284, 23.257], [4.066, -0.17, 15.935], [0.86, 2.297, 19.838], [7.562, 0.284, 21.87], [8.988, 9.338, 16.781], [2.633, 2.037, 23.674], [2.633, 5.538, 23.678], [4.537, 8.601, 15.048], [3.763, 8.7, 19.742], [6.392, 9.053, 20.123], [9.543, 3.344, 15.072], [7.241, 5.414, 16.184], [2.973, 1.513, 11.588], [5.199, 6.983, 15.901], [7.122, 2.357, 15.495], [3.96, 5.174, 16.528], [5.655, 9.166, 13.484], [8.664, 1.665, 13.86], [1.004, 3.701, 15.879], [9.815, 7.597, 17.573], [8.975, 1.476, 19.525], [5.576, 1.243, 16.557], [2.15, 8.488, 17.133], [7.896, 8.651, 13.591], [6.719, 7.318, 18.037], [2.791, 4.514, 12.623]]}, "notes_on_the_results": {"known_limit": "Where our DFT code holds a lanthanide's 4f shell in the core, it uses pslibrary's PAW files with an added f projector. That projector was set by agreement with VASP, so a repeat in VASP isn't wholly independent. "}, "run_times": ["melt and quench of 2 cells with the learned potential PET-MAD, 64 runs (163 atoms): 2,876 to 5,284 s each on 4 vCPUs (AMD EPYC, Intel Xeon).", "r²SCAN relaxation in our DFT code, 128 runs (163 atoms): 132 to 1,214 s each on 16 vCPUs (AMD EPYC, Intel Xeon).", "HSE06 single point in our DFT code, 4 runs (163 atoms): 536 to 1,090 s each on 16 vCPUs (AMD EPYC, Intel Xeon)."]}